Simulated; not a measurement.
{"formula": "CaLaAl3O7", "space_group": "P2_1", "property": "electronic permittivity and Born charges", "method": {"name": "HSE06 perturbation theory, with the ions held, on the structure from r²SCAN", "program": "dft", "known_error": "In our tests of HSE06 on 19 crystals without moments, the electronic permittivity was typically 2% from the measured one, and at worst 35% too low."}, "notes": ["The indices and the reflectance, at normal incidence, hold well below the gap and above the vibrations, and the polarisability is by Clausius and Mossotti's relation. A single permittivity is a mean over directions, and the single index and the reflectance follow from the mean electronic permittivity. The principal indices are listed lowest first, and the birefringence is their spread.", "Tensors have x along a and y in the plane of a and b, and a Born tensor is that of the atom at its site's listed position, with a row for each direction of the field. An element's sites are numbered in the structure's order.", "The structure's stability wasn't tested in HSE06.", "The remaining notes are on the crystal's structure and ground state.", "The gap in r²SCAN is typically 20 to 30% too narrow, by our tests."], "structure": {"cell": {"a": 5.158, "b": 7.807, "c": 7.796, "beta": 90.33}, "sites": [["Ca", "2a", 0.0209, 0, 0.4196], ["La", "2a", 0.0043, 0.6762, 0.0959], ["Al", "2a", 0.4636, 0.194, 0.5991], ["Al", "2a", 0.4579, 0.4813, 0.8853], ["Al", "2a", 0.5007, 0.8364, 0.757], ["O", "2a", 0.2064, 0.9734, 0.1057], ["O", "2a", 0.2004, 0.6922, 0.3877], ["O", "2a", 0.3109, 1.0043, 0.6728], ["O", "2a", 0.298, 0.4148, 0.0762], ["O", "2a", 0.3174, 0.233, 0.4002], ["O", "2a", 0.3061, 0.6799, 0.8534], ["O", "2a", 0.3183, 0.3487, 0.7311]], "relaxed_in": "r²SCAN", "starting_structure": "a calculated one from the Materials Project"}, "values": {"electronic_permittivity": 3.01, "refractive_index": 1.73, "principal_refractive_indices": [1.729, 1.736, 1.739], "birefringence": 0.01, "reflectance_below_the_gap": 0.072, "electronic_polarisability_Å3_per_formula_unit": 15.0, "electronic_permittivity_tensor": [[2.99, 0, -0.01], [0, 3.02, 0], [-0.01, 0, 3.01]], "born_charges_e": [{"site": "Ca", "mean": 2.43, "tensor": [[2.34, 0.13, 0.04], [0.12, 2.4, 0.27], [0.03, 0.36, 2.54]]}, {"site": "La", "mean": 3.87, "tensor": [[3.77, -0.01, -0.13], [-0.01, 4.01, 0.43], [-0.15, 0.31, 3.84]]}, {"site": "Al1", "mean": 2.48, "tensor": [[2.6, -0.03, -0.07], [0.02, 2.3, -0.04], [0.12, -0.02, 2.53]]}, {"site": "Al2", "mean": 2.46, "tensor": [[2.73, 0, -0.01], [-0.04, 2.42, 0.03], [0, 0.01, 2.24]]}, {"site": "Al3", "mean": 2.66, "tensor": [[2.39, 0.04, 0.07], [-0.02, 2.8, 0.02], [-0.08, -0.01, 2.79]]}, {"site": "O1", "mean": -2.12, "tensor": [[-2.25, -0.04, -0.21], [-0.05, -2.33, 0.36], [-0.16, 0.33, -1.78]]}, {"site": "O2", "mean": -2.04, "tensor": [[-2.18, -0.03, -0.26], [-0.03, -1.7, 0.07], [-0.24, 0.08, -2.26]]}, {"site": "O3", "mean": -1.92, "tensor": [[-1.81, 0.19, 0], [0.16, -2.08, 0.12], [-0.04, 0.09, -1.87]]}, {"site": "O4", "mean": -1.97, "tensor": [[-1.95, 0.2, -0.18], [0.24, -2.03, 0.03], [-0.12, 0.02, -1.91]]}, {"site": "O5", "mean": -1.9, "tensor": [[-1.7, -0.21, 0.12], [-0.23, -1.77, 0.2], [0.06, 0.22, -2.23]]}, {"site": "O6", "mean": -1.96, "tensor": [[-1.92, -0.11, 0.47], [-0.05, -2.04, 0.15], [0.49, 0.16, -1.91]]}, {"site": "O7", "mean": -1.99, "tensor": [[-2.02, -0.1, 0.15], [-0.1, -1.98, -0.24], [0.09, -0.23, -1.97]]}]}, "ground_state": {"method": "r²SCAN", "program": "dft", "energy_above_hull_meV_per_atom": 10, "magnetic_order": "none"}, "run_times": {"this_property": ["HSE06 single point (24 atoms, 8 k-points): 14 s on 16 vCPUs (AMD EPYC).", "HSE06 DFPT permittivity and Born charges with their ground state (24 atoms, 8 k-points, further k-points of its own for the field's response): 53 s on 16 vCPUs (AMD EPYC).", "Together these used 18 vCPU-minutes."]}}